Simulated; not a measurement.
{"formula": "Ti2VO3(PO4)", "space_group": "P1", "property": "altermagnetism and spin splitting", "method": {"name": "r²SCAN+U (U = 1.4 eV on Ti and 1 eV on V)", "program": "dft", "known_error": "Its classing of a given order agreed with a second analysis for all 137 antiferromagnets in our tests, so it is as sure as the calculated order and structure."}, "notes": ["The remaining notes are on the crystal's structure and ground state.", "In our tests on oxides, the gap in r²SCAN with a U missed measured ones by 0.5 eV on average, and was about as often too wide as too narrow.", "r²SCAN+U can choose the wrong magnetic order, or give one to a crystal that really has none.", "With a U, an order of the d orbitals can distort a crystal far more than it really does."], "caution": "The crystal's structure or ground state is in some doubt; see the notes after the results.", "structure": {"cell": {"a": 4.878, "b": 5.327, "c": 5.385, "alpha": 106.62, "beta": 97.4, "gamma": 97.36}, "sites": [["Ti", "1a", 0, 0, 0], ["Ti", "1a", 0.392, 0.568, 0.9552], ["V", "1a", 0.4057, 0.9381, 0.572], ["P", "1a", 0.8146, 0.476, 0.4774], ["O", "1a", 0.0729, 0.675, 0.6699], ["O", "1a", 0.2, 0.8309, 0.1857], ["O", "1a", 0.214, 0.2047, 0.8417], ["O", "1a", 0.6297, 0.6276, 0.3385], ["O", "1a", 0.6302, 0.8616, 0.8862], ["O", "1a", 0.6463, 0.3296, 0.6298], ["O", "1a", 0.9483, 0.289, 0.2767]], "relaxed_in": "r²SCAN+U (U = 1.4 eV on Ti and 1 eV on V)", "starting_structure": "a calculated one from the Open Quantum Materials Database"}, "values": {"is_altermagnet": false, "largest_spin_moment_within_a_sphere_μB": 2.16}, "ground_state": {"method": "r²SCAN+U", "program": "dft", "energy_above_hull_meV_per_atom": 57, "magnetic_order": "antiferromagnetic"}, "notes_on_the_results": {"notes": ["In the calculated order, spins are opposed in all of the Ti2–V pairs at 3.24 Å and in none at 3.33 Å. An element's sites are numbered as they come in the structure. The real crystal's pattern can be another.", "It isn't an altermagnet, since a translation takes one spin's atoms to the other's, which makes the two spins' bands the same at every k-point. None of the orders that were searched is one.", "The remaining notes are on the crystal's structure and ground state.", "The crystal's relaxation began in space group Cm with 11 atoms in the primitive cell, and didn't keep that symmetry."]}}